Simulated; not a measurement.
{"formula": "Ca2MgAu6", "space_group": "P-3m1", "property": "optical response and colour of a metal", "method": {"name": "r²SCAN", "program": "dft", "known_error": "In our tests on 21 metals, its reflectance near 633 nm missed the measured one by 4 percentage points in the median, but by 19 to 28 in copper, TiN and AuAl₂, and in an earlier test by 38 in VN."}, "notes": ["The spectrum is that of independent particles, without local fields or spin–orbit coupling. The free electrons' damping isn't calculated, but taken as 0.1 eV. The transitions between bands are smeared by 0.1 eV, and their lifetimes, which would smooth peaks and dips, are left out.", "A reflectance is a flat surface's at normal incidence, and the colour is that of its mirror reflection in daylight. They and ε are means over polarisations. The film is free-standing and has that mean ε, and the sunlight is AM1.5G. The sphere is far smaller than the wavelength, and a value for a range is a mean over photon energy.", "r²SCAN puts the filled d bands of Au too high, so any transitions from them begin too low, in a true metal by some tenths of an eV.", "The lowest plasmon is taken as the first energy at which ε₁ rises through zero with an ε₂ under 2, or under 5 if that zero is sharp."], "values": {"unscreened_plasma_energy_of_free_electrons_eV": 5.03, "least_unscreened_plasma_energy_over_polarisations_eV": 3.71, "polarisation_of_plasmon_and_onset": "across c", "lowest_plasmon_eV": null, "interband_onset_eV": null, "reflectance_percent": {"450 nm": 60, "550 nm": 74, "633 nm": 73, "650 nm": 73}, "permittivity_at_633_nm": {"ε1": -13, "ε2": 12}, "interband_ε2": {"0.5 eV": 77, "0.75 eV": 40, "1 eV": 32, "1.25 eV": 22, "1.5 eV": 17, "2 eV": 12, "3 eV": 4.5, "5 eV": 5.8}, "plasmonic_quality_−ε1/ε2_at_633_nm": 1.1, "colour_CIELAB": {"L*": 88, "a*": -3, "b*": 10, "C*": 10}, "sunlight_absorbed_by_an_opaque_piece_percent": 27, "daylight_through_a_10_nm_film_percent": 37, "width_of_hyperbolic_range_eV": 0.0, "absorption_of_a_small_sphere_in_water_um2_per_um3": {"400 to 700 nm": 31, "700 to 1350 nm": 3.9}, "mean_interband_ε2_from_800_to_2500_nm": 33}, "structure": {"cell": {"a": 5.904, "c": 6.179}, "sites": [["Ca", "2d", "1/3", "2/3", 0.1469], ["Mg", "1a", 0, 0, 0], ["Au", "6i", 0.1748, 0.8252, 0.6825]], "relaxed_in": "r²SCAN", "starting_structure": "a calculated one from the Alexandria database"}, "ground_state": {"method": "r²SCAN", "program": "dft", "energy_above_hull_meV_per_atom": 69, "magnetic_order": "none"}, "notes_on_the_results": {"notes": ["The free electrons' plasma energy is 5.03 eV (5.6 across c and 3.7 along c). The plasmon is given for light polarised across c, where the crystal conducts best. That polarisation's ε₁ first rises through zero at 4.65 eV, but with an ε₂ of 4.3 that is too damped to count as a plasmon. With such a loss a zero counts only if its width is under a fifth of its energy, and this one's width is 4.01 eV. That polarisation has no plasmon up to 22 eV.", "Up to 8 eV, the mean ε₂ of the transitions between bands has a local peak of 5.9 at 5.1 eV. For light polarised across c, the ε₂ of the transitions between bands is already over 1 at 0.3 eV, the lowest energy that is looked at, so no onset is given.", "At 633 nm, by axis, ε is −16 + 9.2i across c and −6.1 + 19i along c. Depending on the polarisation, it reflects 80% across c and 60% along c, a contrast of 20 points.", "Between 0.5 and 5 eV, a small sphere of it in water absorbs with its most prominent peak at 3.24 eV, where its cross-section for each volume is 73 μm² per μm³ and ε is −3.2 + 4.0i for the polarisation that absorbs most. The sphere's plasmon needs ε₁ near −3.5 and a small ε₂.", "From 3.28 eV to 4.65 eV, ε₁ is negative for one polarisation and positive for another, and that is the widest of several such stretches. But to count as hyperbolic it has to be larger in size than ε₂ in both, and no such range is 0.05 eV wide. Within that stretch it comes nearest at 3.80 eV, where ε is −1.6 + 4.7i across c and 1.8 + 4.8i along c."]}, "run_times": {"this_property": ["r²SCAN single point with independent-particle optics (9 atoms, 448 k-points, 137 bands, k·p interpolation between the k-points): 1.9 min on 4 vCPUs (AMD EPYC)."]}}